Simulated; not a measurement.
{"property": "XPS core-level shifts at a defect", "host": "β-Si₃N₄", "formula": "Si3N4", "space_group": "P6_3/m", "defect": "C on a site of N next to P on a site of Si", "symbol": "C_N–P_Si(0)", "charge": 0, "series": ["Core-level shifts of C in β-Si₃N₄", "Core-level shifts of P in β-Si₃N₄", "Core-level shifts of the host's atoms around a guest on a site of N next to P on a site of Si in β-Si₃N₄"], "method": "Every value is calculated by DFT, and not measured, in the plane-wave PAW program VASP 6.6.1. The cell has 168 sites, on a lattice from r²SCAN in our DFT code, with one mean-value k-point, a cutoff of 410 eV and the PAW files C, N, P_GW and Si_GW. The start is the lowest state of this charge in an earlier search of many sites, shapes and spins, in r²SCAN and HSE06. Its relaxation is in the meta-GGA r²SCAN, as a closed shell. That state's bonds, charges and core levels are used to choose at most three atoms, within 5.5 Å of the defect. On that structure, r²SCAN, the screened hybrid HSE06 and the GGA PBEsol give each one's binding energy as the difference of two total energies (ΔSCF), without and with a whole core hole. Its electron leaves the cell, the valence electrons relax, and the atoms and the other core electrons are held. The hole has no spin, and there is no spin–orbit coupling. Such an energy holds a constant of the PAW file, so only its shift is given, from a reference in the same supercell. Our own code aligns each cell with the perfect one by its far atoms' core levels, and takes out the potential of a charged defect's images, as Kumagai and Oba's point charges (Phys. Rev. B 89, 195205) in the crystal's calculated static permittivity. Bader charges are from critic2, with the smooth valence density summed in the whole density's basins, so they can differ from all-electron ones. The warm-ups start from neutral atoms' density, which in a charged cell draws a harmless warning from VASP's mixer (BRMIX).", "definitions": "A positive shift is to a higher binding energy. It's that between two peaks of one sample, with one Fermi level, in the limit of few defects. A defect that moves the Fermi level also moves all the peaks together, which isn't counted. A charged defect's own potential is counted, with no screening by free carriers or by a nearby defect of the other sign. The initial-state part is from the Kohn–Sham core level in the ground state, and the screening part is the rest, which is negative where the electrons screen the hole better than at the reference. The final state is the one that an SCF with a closed shell reached, and there are no satellites, widths or intensities. Few atoms lie beside a dilute defect, so a shift doesn't show that its peak could be seen. A small v is a vacancy.", "lab_check": "This method missed its lab check, whose mark was a mean miss of 25%. On 36 shifts of a host's atom with one or two known bonds changed, r²SCAN's mean miss was 0.63 eV, or 56% of the measured shifts' mean size (59% in HSE06 and 52% in PBEsol). Of the 34 that were measured at 0.3 eV or more, it gave 33 the right sign and 1 almost no shift, but it gave the smaller shift of Si–H in silicon the wrong sign. All are lines of O, C, Si, Ge or As, so no metal's line was checked, and none was measured at a lone defect in a bulk crystal. They are of the same bond at a surface, at an interface or in a film, where its strain, screening and charge differ. Our shift was too large in 13 of the 14 where our defect was charged (mostly O–H), and too small in 15 of the 22 where it was neutral. On 6 shifts between two forms of a guest, mostly in heavily doped or implanted samples, r²SCAN's mean miss was 2.55 eV (89%), with every sign right. Most of that miss is from two shifts in SiO₂ between forms of opposite charge, which it made about 2.5 times too large.", "known_error": "In our tests in r²SCAN, a cell about twice as large moved 35 shifts at 16 charged defects by a mean 0.02 eV (1.5% of their mean size) and at most 0.08, and 12 shifts at 6 neutral ones by a mean 0.04 eV (6%) and at most 0.15, at a deep defect in silicon. A cutoff of 600 eV with harder PAW files for the light elements moved 20 shifts by a mean 0.01 eV (0.7%). Like atoms' core levels in the perfect cells differ by up to 0.04 eV, and mostly by under 0.01, so a shift of under 0.1 eV means little. Searching 61 defects again, with three times the random moves, found a lower state at 7 of their 183 stable charges (4%).", "notes": ["In our tests on a few gas molecules, the frozen core of this PAW file for P made P 2p shifts about 8% larger than all-electron ΔSCF's in PySCF."], "lines": [{"line": "C 1s", "atom": "C1", "which": "the defect's own C", "neighbours_in_r²SCAN": "1 P at 1.66 Å and 2 Si at 1.77 to 1.78 Å", "Bader_charge_in_r²SCAN_e": -2.6, "against": "the line of C_Si(0) in the same crystal", "shift_eV": {"r²SCAN": -7.45, "HSE06": -7.6, "PBEsol": -7.07}, "agreement_between_methods": "The three methods agree on the sign. They span 0.53 eV, or 7% of their mean size.", "parts_in_r²SCAN_eV": {"initial_state": -7.25, "screening": -0.2}, "alignment_and_images_included_in_r²SCAN_eV": 0.07, "reference_sites_in_r²SCAN": [{"neighbours": "4 N at 1.52 to 1.54 Å", "Bader_charge_e": 1.2}]}, {"line": "P 2p", "atom": "P2", "which": "the defect's own P", "neighbours_in_r²SCAN": "1 C at 1.66 Å and 3 N at 1.69 Å", "Bader_charge_in_r²SCAN_e": 3.27, "against": "the line of P_Si(+1) in the same crystal", "shift_eV": {"r²SCAN": -1.62, "HSE06": -1.62, "PBEsol": -1.53}, "agreement_between_methods": "The three methods agree on the sign. They span 0.09 eV, or 6% of their mean size.", "parts_in_r²SCAN_eV": {"initial_state": -1.51, "screening": -0.11}, "alignment_and_images_included_in_r²SCAN_eV": -0.43, "reference_sites_in_r²SCAN": [{"neighbours": "4 N at 1.65 to 1.66 Å", "Bader_charge_e": 3.45}]}, {"line": "N 1s", "atom": "N3", "which": "the N whose bonds the defect changes most, or one of several such, which is on or near a site of its own, 1.7 Å from the nearest part of the defect", "neighbours_in_r²SCAN": "1 P at 1.69 Å and 2 Si at 1.76 to 1.78 Å", "Bader_charge_in_r²SCAN_e": -2.24, "against": "the line of N on the same kind of site in the perfect crystal", "shift_eV": {"r²SCAN": 0.63, "HSE06": 0.65, "PBEsol": 0.6}, "shift_from_the_mean_line_of_all_its_sites_eV": {"r²SCAN": 0.74, "HSE06": 0.75, "PBEsol": 0.69}, "agreement_between_methods": "The three methods agree on the sign. They span 0.05 eV, or 8% of their mean size.", "parts_in_r²SCAN_eV": {"initial_state": 0.75, "screening": -0.12}, "alignment_and_images_included_in_r²SCAN_eV": 0.0, "reference_sites_in_r²SCAN": [{"is_this_atom's": true, "share": 0.75, "neighbours": "3 Si at 1.73 to 1.74 Å", "Bader_charge_e": -2.31, "shift_from_the_mean_eV": 0.1}, {"share": 0.25, "neighbours": "3 Si at 1.73 Å", "Bader_charge_e": -2.31, "shift_from_the_mean_eV": -0.3}]}], "structure_in_r²SCAN": {"shape": "One C lies on a 3-fold site of N, with 1 P at 1.66 Å and 2 Si at 1.77 to 1.78 Å. One P lies on a 4-fold site of Si, with 1 C at 1.66 Å and 3 N at 1.69 Å. Those two atoms are 1.66 Å apart. The site of N that holds C is of kind 1 of 2, which has 3 Si at 1.73 to 1.74 Å in the perfect crystal.", "largest_force_eV_per_Å": 0.03, "triplet_above_the_closed_shell_at_this_structure_and_k_point_eV": 4.54, "nearest_and_most_shifted_atoms": {"columns": "atom, x, y and z (Å from the defect's middle), Bader charge (e), and initial-state shift (eV; C 1s, N 1s, P 2p and Si 2p) from its own site in the perfect crystal, or for one of the defect's own atoms from its reference", "rows": ["C1 0.007 -0.463 0.689 -2.60 -7.25", "P2 -0.007 0.463 -0.689 +3.27 -1.51", "N3 0.033 -0.434 -2.118 -2.24 +0.75", "N4 -1.344 1.494 -0.742 -2.24 +0.72", "N5 1.324 1.511 -0.728 -2.25 +0.66", "Si6 0.196 -2.224 0.736 +3.03 -0.59", "Si7 -0.024 0.483 2.199 +3.03 -0.59", "N8 -1.402 -2.914 0.749 -2.31 -0.20", "N9 1.029 -2.718 -0.720 -2.32 -0.16", "N10 1.373 1.529 2.224 -2.32 -0.16", "N11 1.023 -2.689 2.207 -2.31 -0.17", "N12 -1.409 1.537 2.227 -2.31 -0.18", "Si13 -0.016 0.494 -3.614 +3.08 +0.19", "N14 0.015 -0.472 3.663 -2.31 -0.13", "Si15 -2.976 0.821 -0.705 +3.08 +0.19", "Si16 -1.167 3.239 -0.709 +3.08 +0.19", "Si17 2.169 1.983 0.762 +3.08 +0.19"]}, "references": {"C_Si(0)": "One C lies on a 4-fold site of Si, with 4 N at 1.52 to 1.54 Å.", "P_Si(+1)": "One P lies on a 4-fold site of Si, with 4 N at 1.65 to 1.66 Å."}, "primitive_cell_Å": ["0.0000 0.0000 -2.9061", "3.8027 -6.5865 0.0000", "-7.6055 0.0000 0.0000"], "supercell_matrix": [[0, 2, 1], [0, 1, -1], [-4, -1, 0]], "nearest_image_Å": 13.2}, "run_times": ["r²SCAN relaxation in VASP, with core levels and a triplet's single point, 2 runs (168 atoms): 707 to 785 s each on 16 vCPUs (AMD EPYC).", "r²SCAN relaxation of the perfect cell in VASP, with core levels and Bader charges (168 atoms): 447 s on 16 vCPUs (AMD EPYC).", "r²SCAN relaxation in VASP, with core levels, a triplet's single point and Bader charges (168 atoms): 821 s on 16 vCPUs (AMD EPYC).", "r²SCAN single point in VASP, and its Bader charges in critic2, 4 runs (168 atoms): 211 to 265 s each on 16 vCPUs (AMD EPYC).", "r²SCAN single points without a core hole and with each, in VASP, from a semilocal warm-up, 4 runs (168 atoms): 357 to 1,289 s each on 16 vCPUs (AMD EPYC, Intel Xeon).", "HSE06 single point without a core hole, in VASP, from a semilocal warm-up, 4 runs (168 atoms): 534 to 863 s each on 16 vCPUs (AMD EPYC, Intel Xeon).", "HSE06 single point with a core hole, in VASP, from a semilocal warm-up, 7 runs (168 atoms): 758 to 1,046 s each on 16 vCPUs (AMD EPYC, Intel Xeon).", "PBEsol single points without a core hole and with each, in VASP, from a semilocal warm-up, 4 runs (168 atoms): 196 to 312 s each on 16 vCPUs (AMD EPYC, Intel Xeon).", "PBEsol single point without a core hole, in VASP, from a semilocal warm-up (168 atoms): 168 s on 16 vCPUs (AMD EPYC)."]}